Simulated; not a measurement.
{"subject": "Diffusion of one Cu adatom on W(110) with Sn in a quarter of its top layer", "series": ["Adatoms on W(110) with Sn in a quarter of its top layer, in which the adatom changes", "Cu adatoms on W(110), with a solute in a quarter of its top layer, in which the solute changes"], "substrate": "The cell has Sn₄W₆₀ and one adatom, in 10.95 × 10.95 Å at 109°, and is 22.2 Å high. It was cut from the bcc crystal (a = 3.162 Å in r²SCAN+rVV10), with close-packed rows along x, and its lowest 32 atoms are held. The added element's arrangement is a chosen model, p(2×2), and wasn't compared with others, such as mixed, clustered or misfitted ones. The clean slab was relaxed in each semilocal method, also from one random shake, which found nothing lower by over 0.02 eV. No other reconstruction was tried, whatever the real face does.", "method": {"r²SCAN+rVV10": "Plane-wave PAW in the DFT code, with a cutoff of 450 eV (the middle of a smooth one), 3 × 3 k-points centred on Γ, Gaussian smearing of 0.15 eV extrapolated to zero, and a dipole correction. Sites and saddles were run without spin, unless a test of each found a lower magnetic state. Each site and saddle is converged to 0.03 eV/Å on DFT's own forces, and each saddle's DFT curvature along its path is negative or nearly zero, unless a doubt says otherwise. Forces had an SCF tolerance of 1e-6 eV an atom, which is looser than the default. Each energy had the default, and the program's search for lower electronic states.", "PBEsol": "Converged in the same way at its own lattice constant (-0.2%), with a cutoff of 420 eV. Its points began at r²SCAN+rVV10's, and it had no search of its own for other sites or paths.", "RPBE": "Converged in the same way at its own lattice constant (+1.1%), with a cutoff of 420 eV. Its points began at r²SCAN+rVV10's, and it had no search of its own for other sites or paths.", "search": "The learned potential PET-MAD-S v1.6.0 and then PET-OMAD-S v1.0.0, corrected to this case's 30 r²SCAN+rVV10 points, proposed the structures. From 14 unlike places it found 1 site and traced 3 paths between sites, and 2 exchanges with one surface atom, of which DFT followed the lowest if it came within about 0.6 eV of the hops. Every energy here is DFT's, but which sites a saddle joins, and the stability of each point in other directions, rest on that corrected potential. An exchange that DFT didn't follow can still end far below the adatom's lowest site.", "left_out": "The energies have no zero-point or thermal part, and no spin–orbit coupling. The cell is neutral, and the surface has no defects but those named."}, "known_errors": ["No measurement on a strained, capped, alloyed or partly covered metal was compared. Against 87 measured barriers on flat faces, mostly of metals, r²SCAN+rVV10's median error is 26% (0.08 eV), more often too high than too low, which misses our mark of 20%. Between cases that share an adatom or a substrate and differ by over 0.1 eV, it has the right order in 169 of 186 pairs, with a mean error of 47% of the mean difference. The measurements have errors too, and those of different laboratories sometimes differ severalfold. On the 67 that all three have, the median errors are 25% in r²SCAN+rVV10, 26% in PBEsol and 19% in RPBE.", "Against 26 measured adsorption energies of metal atoms, nearly all on metals, r²SCAN+rVV10's median error is 26% (0.53 eV; always guessing the measured median gives 15%), and it binds too strongly in 21. That misses our mark of 10%.", "A harder search from other starts, begun on another potential, was made for 24 random cases of this sort. It changed none of 31 barriers by over 0.03 eV, and 2 more had a value in only one of the searches. Rearranged structures are only met by chance, and it met one over 0.1 eV below the usual search's lowest in 1 of those cases. In one its lowest site was 1.6 eV (20%) higher.", "In 15 random cases on flat metals, two more layers with a finer k-mesh and more vacuum changed barriers by a mean of 0.01 eV (2% of their mean size) and at most 0.03 eV, and adsorption energies by a mean of 0.04 eV (1% or less of their mean size) and at most 0.14 eV. In 1 case the larger cell gave no barrier. In one more the two cells' lowest sites were unlike structures, 2.8 eV apart.", "In 11 random cases on flat metals, a wider cell changed barriers by a mean of 0.01 eV (3% of their mean size) and at most 0.07 eV, and adsorption energies by a mean of 0.04 eV (1% of their mean size) and at most 0.11 eV. In one more the two cells' lowest sites were unlike structures, 1.1 eV apart."], "meanings": "An adsorption energy is from the clean slab and the free atom, and is negative where the atom binds. A barrier for hopping is the highest saddle on the lowest route that was found from the adatom's lowest site to a copy of it, less that site's energy. A structure counts as rearranged, and not as a site, if an atom of the slab has left its place, or if the adatom lies over 2 Å below where it would touch the slab from above (by covalent radii).", "energies_eV": {"barrier for hopping, in the easiest direction": {"r²SCAN+rVV10": 0.81, "PBEsol": 0.818, "RPBE": 0.659}, "adsorption energy": {"r²SCAN+rVV10": -3.586, "PBEsol": -3.598, "RPBE": -2.763}}, "agreement_between_methods": ["The barrier for hopping spans 0.159 eV among these 3 methods, or 21% of their mean size.", "The adsorption energy spans 0.835 eV among these 3 methods, or 25% of their mean size.", "They agree on the sign of each energy that more than one of them gives."], "rates_per_second": {"about": "At 25, 100, 250 and 400 °C, for crossing one copy of that saddle from the site that its barrier counts from, by transition-state theory with no tunnelling or recrossing. Every method takes r²SCAN+rVV10's prefactors, which treat the adatom alone, on a held slab, as a quantum harmonic oscillator. The prefactors haven't been checked against measurements, and an error of 0.1 eV in a barrier changes a rate 49-fold at 25 °C and 5.6-fold at 400 °C.", "hopping, in the easiest direction": {"prefactor": "3.8e12, 3.8e12, 3.8e12, 3.8e12 (from vibrations of 2.6, 3.5 and 5.4 THz at the site, and 2.2 and 5.8 THz across the saddle)", "r²SCAN+rVV10": "7.7e-2, 4.3e1, 5.9e4, 3.2e6", "PBEsol": "5.6e-2, 3.4e1, 5.0e4, 2.8e6", "RPBE": "2.7e1, 4.7e3, 1.7e6, 4.4e7", "fastest_over_slowest": "4.9e2, 1.4e2, 34, 16"}}, "routes_in_r²SCAN+rVV10": {"barrier for hopping, in the easiest direction": "Routes of this height span the whole plane. On the corrected potential one of them has 2 moves, of 3.3 and 3.3 Å, and advances by (3.7, 5.2) Å."}, "sites_and_saddles_in_r²SCAN+rVV10": {"lowest site": {"place": "0.3 Å from a threefold site", "nearest_neighbours_A": "2 W at 2.54, 1 W at 2.61", "height_over_the_clean_slab's_outermost_atom_A": 1.21, "most_displaced_atom_of_the_slab": "W, by 0.15 Å", "adatom's_Bader_charge_e": -0.25, "adatom's_Hirshfeld_moment_muB": 0.0, "change_in_the_work_function_eV": -0.16, "atoms_around_the_adatom_A": "Cu 0.00 0.00 0.00; W -0.68 -1.63 -1.83; W 1.31 1.18 -1.83; W -1.52 1.08 -1.83; Sn 2.11 -1.49 -1.27; Sn -3.39 -1.50 -1.16; Sn 0.29 3.70 -1.16; W 0.36 -0.26 -3.96"}, "saddle of the hop": {"energy_over_the_lowest_site_eV": 0.81, "place": "0.7 Å from the site atop an atom", "nearest_neighbours_A": "1 W at 2.39", "height_over_the_clean_slab's_outermost_atom_A": 1.68, "most_displaced_atom_of_the_slab": "Sn, by 0.05 Å", "adatom's_Bader_charge_e": -0.11, "adatom's_Hirshfeld_moment_muB": 0.0, "change_in_the_work_function_eV": -0.28, "adatom's_rough_share_of_the_motion_along_the_path": 0.98, "atoms_around_the_adatom_A": "Cu 0.00 0.00 0.00; W -0.67 -0.03 -2.29; Sn 2.11 -0.03 -1.68; W 0.23 -2.61 -2.30; W 1.15 2.53 -2.32; W -1.59 2.54 -2.31; Sn -3.40 -0.04 -1.68"}}, "clean_surface": {"work_function_eV": {"r²SCAN+rVV10": 4.54, "PBEsol": 4.51, "RPBE": 4.25}}, "free_atom": {"moment_muB": {"r²SCAN+rVV10": 1.0, "PBEsol": 1.0, "RPBE": 1.0}}, "run_times": ["r²SCAN+rVV10 relaxation of a bulk metal in the DFT code (1 atoms): 9 s on 8 vCPUs (AMD EPYC).", "r²SCAN+rVV10 relaxation of a clean slab (64 atoms): 370 s on 16 vCPUs (AMD EPYC).", "search for sites and paths on the learned potential PET-MAD-S v1.6.0 (65 atoms): 527 s on 8 vCPUs (AMD EPYC).", "r²SCAN+rVV10 single points that steer the search in the DFT code, 4 runs (65 atoms): 90 to 230 s each on 16 vCPUs (AMD EPYC, Intel Xeon).", "search for sites and paths on the learned potential PET-OMAD-S v1.0.0, corrected to the DFT points so far, 3 runs (65 atoms): 171 to 489 s each on 8 vCPUs (AMD EPYC).", "r²SCAN+rVV10 points that settle a minimum, and its search for lower states, in the DFT code, 2 runs (65 atoms): 605 to 674 s each on 16 vCPUs (AMD EPYC, Intel Xeon).", "r²SCAN+rVV10 points that settle a saddle, and its search for lower states, in the DFT code (65 atoms): 561 s on 16 vCPUs (AMD EPYC).", "r²SCAN+rVV10 single point of a clean slab, with the search for lower states, in the DFT code (64 atoms): 754 s on 16 vCPUs (AMD EPYC).", "r²SCAN+rVV10 states of a free atom in the DFT code (1 atoms): 31 s on 8 vCPUs (AMD EPYC).", "r²SCAN+rVV10 single points for the adatom's vibrations in the DFT code, 2 runs (65 atoms): 210 to 468 s each on 16 vCPUs (AMD EPYC, Intel Xeon).", "PBEsol relaxation of a bulk metal in the DFT code (1 atoms): 8 s on 8 vCPUs (AMD EPYC).", "PBEsol relaxation of a clean slab, 2 runs (64 atoms): 31 to 186 s each on 16 vCPUs (AMD EPYC, Intel Xeon).", "PBEsol single point of a clean slab, with the search for lower states, in the DFT code (64 atoms): 364 s on 16 vCPUs (Intel Xeon).", "PBEsol states of a free atom in the DFT code (1 atoms): 11 s on 8 vCPUs (AMD EPYC).", "PBEsol points that settle a minimum, and its search for lower states, in the DFT code (65 atoms): 394 s on 16 vCPUs (Intel Xeon).", "PBEsol points that settle a saddle, and its search for lower states, in the DFT code (65 atoms): 492 s on 16 vCPUs (Intel Xeon).", "RPBE relaxation of a bulk metal in the DFT code (1 atoms): 7 s on 8 vCPUs (AMD EPYC).", "RPBE relaxation of a clean slab, 2 runs (64 atoms): 29 to 576 s each on 16 vCPUs (Intel Xeon).", "RPBE single point of a clean slab, with the search for lower states, in the DFT code (64 atoms): 272 s on 16 vCPUs (Intel Xeon).", "RPBE states of a free atom in the DFT code (1 atoms): 11 s on 8 vCPUs (AMD EPYC).", "RPBE points that settle a minimum, and its search for lower states, in the DFT code (65 atoms): 405 s on 16 vCPUs (Intel Xeon).", "RPBE points that settle a saddle, and its search for lower states, in the DFT code (65 atoms): 260 s on 16 vCPUs (AMD EPYC)."]}